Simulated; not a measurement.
{"material": "amorphous Ni₇₀Si₃₀", "nominal_atomic_percent": {"Ni": 70.0, "Si": 30.0}, "how_its_cells_were_made": "The learned potential PET-MAD-S 1.6 cooled 6 melts of about 100 atoms (starting temperature 1700 to 2000 K) at 19 to 60 K/ps, with its pressure corrected to DFT's, to 45% of their starting temperature, and then to 300 K in a few ps. VASP, in r²SCAN at one k-point, without spin, then relaxed each glass's atoms and volume at 0 K. So fast a quench leaves more disorder than a real glass has, and the composition may really crystallise or unmix.", "cell": "Number 6 of 6. One cell's values scatter about the glass's.", "atoms_in_the_cell": {"Ni": 70, "Si": 30}, "structure": {"method": "A learned potential's quench, relaxed in r²SCAN by VASP.", "cubic_cell_side_angstrom": 10.286, "positions_angstrom": {"Ni": [[5.52, 7.92, 8.06], [9.03, 0.16, 3.63], [10.16, 4.07, 0.36], [1.27, 4.2, 3.9], [3.81, 2.6, 1.84], [4.08, 8.24, 9.97], [9.22, 4.17, 2.65], [1.74, 7.19, 3.76], [6.2, 2.3, 1.04], [4.82, 10.22, 8.43], [2.1, 2.76, 5.72], [8.66, 9.49, 5.88], [3.11, 5.32, 5.0], [8.32, 0.93, 0.1], [7.73, 2.17, 3.07], [9.04, 7.98, 10.13], [2.37, 0.18, 8.62], [5.0, 6.37, 1.17], [3.42, 0.17, 2.48], [10.01, 2.82, 6.57], [8.89, 9.63, 8.39], [0.52, 6.15, 9.71], [5.65, 5.14, 5.35], [6.64, 0.32, 4.74], [6.43, 5.61, 7.81], [4.7, 0.37, 0.5], [6.3, 7.77, 5.58], [1.87, 1.77, 3.4], [7.15, 5.09, 1.4], [6.79, 3.58, 9.27], [9.8, 7.15, 5.64], [0.49, 0.78, 5.31], [6.23, 1.42, 6.92], [1.0, 9.89, 2.57], [0.17, 2.03, 9.39], [0.89, 7.92, 1.16], [3.98, 1.15, 4.71], [3.24, 4.19, 7.42], [6.96, 10.19, 2.03], [2.6, 4.23, 10.27], [6.76, 9.2, 9.91], [7.57, 3.66, 6.63], [10.05, 1.75, 1.75], [3.3, 7.96, 2.21], [9.48, 8.03, 2.97], [5.49, 4.15, 2.92], [0.86, 9.14, 6.86], [7.92, 6.33, 3.74], [2.17, 1.51, 0.5], [3.93, 1.84, 7.14], [0.34, 10.05, 10.11], [3.31, 5.08, 2.45], [2.62, 9.36, 4.54], [1.08, 5.57, 1.83], [4.43, 5.63, 9.22], [8.31, 1.65, 8.01], [4.47, 2.59, 9.41], [1.98, 7.13, 6.26], [5.54, 6.78, 3.37], [4.65, 9.59, 6.13], [9.43, 5.48, 7.37], [8.34, 5.63, 9.55], [7.37, 7.63, 1.61], [0.96, 4.18, 8.35], [7.88, 7.54, 7.69], [5.03, 9.19, 3.7], [1.71, 8.14, 9.08], [4.24, 6.43, 6.85], [9.35, 4.58, 5.09], [5.82, 2.72, 4.96]], "Si": [[7.38, 8.63, 3.78], [3.66, 3.33, 4.08], [6.49, 6.85, 9.8], [7.35, 4.16, 4.11], [7.71, 6.0, 5.99], [8.27, 3.06, 0.88], [0.4, 8.94, 4.6], [2.36, 6.05, 8.31], [2.5, 0.45, 6.3], [9.0, 3.67, 8.61], [9.24, 6.2, 1.31], [1.53, 3.32, 1.78], [5.38, 3.68, 7.28], [6.81, 9.56, 7.25], [10.05, 7.56, 8.07], [8.24, 1.62, 5.59], [0.14, 0.78, 7.61], [1.14, 4.91, 6.18], [4.96, 4.19, 0.66], [5.44, 1.38, 2.98], [9.17, 9.67, 1.44], [3.34, 8.51, 7.6], [2.44, 9.55, 0.63], [10.02, 2.46, 4.01], [2.32, 2.45, 8.66], [6.38, 1.22, 9.29], [10.2, 6.01, 3.68], [2.7, 6.53, 0.49], [3.96, 7.47, 4.82], [5.35, 8.67, 1.52]]}}, "density": {"method": "The volume that VASP's r²SCAN gave after the learned potential's quench.", "known_error": "Against 31 measured amorphous metals it was 3% high on average, and its root-mean-square error in a change was 9%.", "g_per_cm3": 7.55}, "resistivity": {"method": "Calculated by the Kubo–Greenwood formula, in r²SCAN without spin, by our plane-wave PAW DFT code, at 500 eV on a shifted 3×3×3 mesh. The formula's delta function is broadened to a half-width of 0.1 eV at 1/e of its height. The conductivity is averaged over the axes. The structure is VASP's relaxed one, with no thermal motion, so the temperature enters only by the Fermi function. Spin–orbit coupling, localisation beyond the cell, and a real sample's impurities, voids and surfaces are left out.", "known_error": "It narrowly missed our bar on 93 measured amorphous metals with under 40% of Mn, Fe and Co. It was about 10% low on average, and the root-mean-square error of the logarithm was 26% (32% among films), against 53% for one constant. By a split made afterwards, the 71 that are based on transition metals give 21% against 28%, with 83% of clearly different pairs in the right order, where our bar is 85%. All ten that measure over 300 µΩ cm came out at 0.4 to 0.7 of that. Only one of the 93 held nitrogen, and none was a boride or phosphide of an early transition metal.", "at_300_k_microohm_cm": 117.0, "at_other_broadenings_microohm_cm": {"0.05 eV": 115.0, "0.2 eV": 121.0, "0.4 eV": 139.0}, "notes_on_the_results": {"cautions": ["Among the checked alloys that were calculated at 100 to 200 µΩ cm, one constant did as well as this method (22%), so a small difference from another such alloy may not be real."]}}, "density_of_states": {"method": "Our sums over the same levels, in r²SCAN without spin, by our plane-wave PAW DFT code, each broadened by exp(−x²/s²) with s = 0.15 eV, and counting both spins.", "known_error": "It wasn't checked against measurements. A measured Sommerfeld coefficient is larger than the bare one, by the electrons' coupling to vibrations and spins.", "at_the_fermi_level_per_ev_and_atom": 0.56}, "run_times": ["r²SCAN ground state and Kubo–Greenwood sums in our DFT code (100 atoms): 166 s on 16 vCPUs (AMD EPYC)."]}